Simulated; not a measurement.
{"formula": "Am2PN4", "space_group": "Pnma", "property": "plasma frequency and Fermi velocity", "method": {"name": "r²SCAN", "program": "The DFT code and BoltzTraP2 26.3.1", "known_error": "In our tests on 28 metals, its plasma frequencies missed the measured ones by 13% in the median and were mostly too high, most of all in the magnets Fe and FeSn, at 1.7 and 2.6 times the measured."}, "notes": ["BoltzTraP2 interpolated the bands from 1800 irreducible k-points. The sums over the Fermi surface are at 300 K, without spin–orbit coupling. The plasma frequency is Drude's, unscreened. All electrons are taken to have one mean free path λ, which isn't calculated. Correlations that make electrons heavier are left out.", "In reality an actinide's 5f bands are much changed by spin–orbit coupling and by correlation, which are left out, so these figures are only a rough guide wherever those bands reach the Fermi level.", "These are the figures of the magnetic order that is given, and can change much with that order.", "The remaining notes are on the crystal's structure and ground state.", "Nearly all the compounds of Am from which the hull is built are copies of like elements' compounds, so a missing competing phase is likelier than usual.", "A partly filled 5f shell has several states in r²SCAN, and a calculation can end in one that is up to 0.1 eV per atom above the lowest, with another gap and another ranking of the magnetic orders. In our tests, r²SCAN's volumes for metals with moments on americium ran from 4 to 15% too large. In our tests against measurement, r²SCAN bound trivalent americium too weakly, by about 0.8 eV for each Am atom, and tetravalent by 0.4. So it can make americium divalent where it really isn't.", "The ground state's moments on americium are the spins alone, without the orbital moments that spin–orbit coupling brings. In trivalent americium, the usual kind, the orbital moment cancels the spin, so americium may really have no moment.", "DFT can miss strong correlation in the 5f bands of americium, so the real states at the Fermi level may be quite different.", "r²SCAN can give a metal moments that are too large, or that the real one lacks, and can choose the wrong order."], "structure": {"cell": {"a": 6.85, "b": 5.422, "c": 9.503}, "sites": [["Am", "4c", -0.0002, 0.25, 0.2004], ["Am", "4c", 0.1557, 0.25, 0.5695], ["P", "4c", 0.2155, 0.25, 0.9165], ["N", "4c", 0.3215, 0.25, 0.0723], ["N", "4c", 0.4801, 0.25, 0.5722], ["N", "8d", 0.2067, 0.5027, 0.3385]], "relaxed_in": "r²SCAN", "starting_structure": "a guess, made by putting other elements into another crystal's structure, with its cell estimated from like compounds, by learned potentials and a fit to DFT's volumes"}, "values": {"plasma_frequency_eV": 1.13, "rms_fermi_velocity_1e5_m_per_s": 1.07, "resistivity_times_mean_free_path_1e-16_ohm_m2": 44.6, "lowest_plasma_frequency_eV": 0.85, "highest_plasma_frequency_eV": 1.46, "resistivity_times_mean_free_path_along_best_axis_1e-16_ohm_m2": 27.9, "resistivity_times_mean_free_path_along_worst_axis_1e-16_ohm_m2": 79.6, "spin_polarisation_of_current_percent": 100}, "ground_state": {"method": "r²SCAN", "program": "dft", "energy_above_hull_meV_per_atom": 0, "magnetic_order": "ferromagnetic"}, "notes_on_the_results": {"notes": ["The plasma frequency is 1.46 eV along b, 0.99 along a and 0.85 along c, with a root mean square of 1.13.", "The resistivity times λ is 27.9 × 10⁻¹⁶ Ω m² along b, 53.2 along a and 79.6 along c, with a harmonic mean of 44.6.", "The mean plasma frequency is 1.13 eV for the majority spin and 0.00 eV for the minority spin, which add in squares. In these sums the two spins have 0.54 and 0.00 states per eV and atom. With one relaxation time, the current's spin polarisation is 100%, in favour of the majority spin."]}, "run_times": {"this_property": ["r²SCAN single point with band energies, 23 runs (28 atoms, 280 k-points, spin-polarised): from 85 s (bands at 52 k-points) to 8.4 min (bands at 225 k-points) on 16 vCPUs, summing to 92 min.", "BoltzTraP2, band interpolation and Boltzmann transport, 5 runs (28 atoms): from 4 s (21 bands, 52 irreducible k-points) to 22 s (23 bands, 1,800 irreducible k-points) on 4 vCPUs (AMD EPYC), summing to 42 s.", "Together these used 25 vCPU-hours."]}}